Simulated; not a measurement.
{"formula": "RbAg2Cd2Cl7", "space_group": "I4/mmm", "property": "Bader charges", "method": {"name": "r²SCAN+rVV10, with Bader's analysis of the density", "program": "our DFT code", "known_error": "In our tests on over 100 crystals, our DFT code's and VASP's mean charges of an element differed by 0.01 e in the median, and by about 0.3 e at most, in perchlorates, where our DFT code's match a calculation with all the electrons."}, "notes": ["Sites are numbered by element in the order of the structure's list, and are given only where an element's atoms differ by 0.05 e or more.", "A Bader charge is not an oxidation state: in a salt it's usually smaller, and in an alloy it also counts how the atoms share the space.", "Our own script averages the atoms' charges, and gives any maximum of the density on a bond between two like atoms of a non-metal or metalloid to those atoms.", "The remaining notes are on the crystal's structure and ground state.", "r²SCAN+rVV10 puts Cu's and Ag's filled d levels too high, so such a compound's gap is typically 1 to 2 eV too narrow, and can close."], "structure": {"cell": {"a": 5.345, "c": 21.041}, "sites": [["Rb", "2a", 0, 0, 0], ["Ag", "4d", 0, 0.5, 0.25], ["Cd", "4e", 0, 0, 0.3793], ["Cl", "2b", 0, 0, 0.5], ["Cl", "4e", 0, 0, 0.2572], ["Cl", "8g", 0, 0.5, 0.1177]], "relaxed_in": "r²SCAN+rVV10", "starting_structure": "a calculated one from the Alexandria database"}, "values": {"mean_charges_e": {"Rb": 0.9, "Ag": 0.61, "Cd": 1.24, "Cl": -0.66}, "charges_of_unlike_sites_e": {"Cl1": -0.69, "Cl2": -0.59, "Cl3": -0.68}, "mean_basin_volumes_Å3": {"Rb": 30.2, "Ag": 18.4, "Cd": 15.6, "Cl": 28.8}}, "ground_state": {"method": "r²SCAN+rVV10", "program": "our DFT code", "energy_above_hull_meV_per_atom": 33, "magnetic_order": "none"}, "run_times": {"this_property": ["Our DFT code, r²SCAN+rVV10 single point with Bader charges (12 atoms, 147 k-points): 14 s on 4 vCPUs (AMD EPYC)."]}}